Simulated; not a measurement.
{"material": "amorphous Si₅₇H₃₅C₈ at 2.213 g/cm³", "family": "covalent amorphous films", "design": {"base": "Si", "second": "H", "second_percent": 35, "third": "C", "third_percent": 8, "fourth": null, "fourth_percent": 0, "packing": 102}, "nominal_atomic_percent": {"C": 8.0, "H": 35.0, "Si": 57.0}, "method": "One cell of this glass, which learned potentials quenched from the melt and DFT then relaxed. One cell's values scatter about the glass's. Springs hindered gas molecules from forming while it was hot, and where there is Si they also hinder any O from bonding to C or H. The density is an input. So fast a quench leaves far more dangling bonds than a real film has, and the composition may really crystallise or unmix. VASP then calculated the cells in r²SCAN+rVV10 at one k-point, without spin. A learned potential proposes how the ions follow a strain or a field, and directions in which it slides are pinned. That can leave one cell's modulus a fifth too high. The moduli are Voigt's averages, an upper bound. Neighbours are counted within 0.4 Å of the sum of their covalent radii but not across four-membered rings, and their means are over the atoms other than hydrogen. The mean bond length averages each kind of bond's median, and leaves out bonds to hydrogen. The formation energy is from the elements' crystals and molecules, with no correction. The electrons' responses are plain r²SCAN's. The spectrum is of independent electrons on a finer mesh, with the empty bands raised by HSE06's shift. The index is at 633 nm, from ε∞ in a finite field, with that spectrum's dispersion.", "check_against_measurements": {"summary": "Against measurements on deposited films, at their measured densities, this method's mean error, and its root-mean-square error in a change, were: Young's modulus 15% high and 31% (9 cases, and 4 with no value); index 31% high and 76% (10 cases, and 7 with no value); dielectric constant κ 4% low and 23% (13 cases, and 1 with no value). Over amorphous materials of all sorts, they were 1% high and 2% for 50 bond lengths, and 1% high and 13% for 53 coordination numbers. The index did no better than predicting no change. No formation energy or thermal conductivity was compared.", "properties": {"Young's modulus": {"bar": "missed, with an error in a change of 31%, against a bar of 22% and 143% for predicting no change", "least_change_taken_as_resolved": "37%"}, "dielectric constant κ": {"bar": "missed, with an error in a change of 23%, against a bar of 15% and 40% for predicting no change", "least_change_taken_as_resolved": "27%"}, "mean bond length": {"bar": "missed, with an error in a change of 2.7% among films, against a bar of 2% and 22% for predicting no change", "least_change_taken_as_resolved": "4%"}, "mean coordination number": {"bar": "missed, with an error in a change of 13% (15% among films), against a bar of 10% and 69% for predicting no change", "least_change_taken_as_resolved": "17%"}}, "failed": {"refractive index": "an error in a change of 76%, against a bar of 3.5% and 18% for predicting no change"}}, "caution": "Some of these results are doubtful; see the notes after them.", "atoms_in_the_cell": {"C": 10, "H": 46, "Si": 75}, "density_g_per_cm3": 2.213, "youngs_modulus_gpa": 97.412, "mean_coordination": 4.071, "mean_bond_length_angstrom": 2.299, "formation_energy_ev_per_atom": 0.154, "pressure_gpa": 6.237, "bulk_modulus_gpa": 73.351, "shear_modulus_gpa": 38.091, "failures": [], "structure_from_the_learned_potential": {"cubic_cell_side_angstrom": 11.948, "positions_angstrom": {"C": [[11.416, 0.118, 7.611], [5.026, 0.735, 7.461], [3.255, 1.146, 11.82], [2.005, 0.054, 10.003], [11.86, 11.233, 6.411], [1.688, 2.344, 7.568], [0.5, 0.745, 1.576], [3.325, 0.64, 10.41], [1.994, 3.381, 3.354], [2.903, 0.816, 4.888]], "H": [[11.721, 0.468, 2.335], [4.123, 11.853, 10.337], [2.633, 2.649, 8.005], [4.1, 1.782, 0.126], [5.282, 0.93, 8.5], [3.252, 0.301, 0.559], [1.703, 1.275, 7.404], [1.606, 11.356, 10.784], [5.19, 11.622, 7.271], [1.602, 2.393, 3.178], [2.093, 11.424, 9.089], [3.823, 0.328, 4.596], [3.878, 6.081, 11.873], [2.519, 0.33, 5.772], [3.895, 10.517, 5.461], [11.222, 2.634, 3.317], [3.169, 10.256, 11.307], [3.966, 0.931, 7.333], [0.867, 2.605, 8.234], [0.369, 11.881, 5.658], [1.336, 4.108, 2.892], [4.402, 10.171, 9.134], [11.176, 1.156, 7.372], [3.595, 1.42, 9.703], [3.093, 1.859, 5.095], [1.958, 2.821, 10.229], [0.828, 10.949, 3.482], [3.188, 10.77, 3.027], [3.708, 4.171, 1.252], [3.508, 3.531, 6.127], [8.015, 4.486, 4.363], [1.563, 2.851, 6.62], [2.347, 1.714, 0.071], [2.487, 10.9, 7.166], [10.522, 11.628, 8.062], [2.189, 0.726, 4.08], [1.5, 0.488, 1.913], [0.456, 1.819, 1.409], [2.059, 3.576, 4.42], [2.98, 3.446, 2.913], [1.281, 0.851, 9.849], [0.219, 0.153, 8.393], [11.131, 8.878, 3.358], [0.659, 1.848, 5.09], [0.29, 0.216, 0.65], [3.801, 1.152, 2.327]], "Si": [[9.629, 1.007, 5.398], [9.04, 9.401, 9.995], [6.061, 4.581, 0.026], [5.082, 4.854, 3.88], [2.978, 3.88, 10.287], [1.396, 8.727, 1.449], [9.319, 4.429, 1.392], [7.631, 5.485, 7.669], [10.436, 6.375, 9.86], [10.176, 10.633, 5.688], [8.296, 1.939, 7.076], [11.452, 7.342, 7.982], [4.72, 8.103, 3.376], [5.691, 9.897, 9.821], [6.869, 1.932, 10.726], [1.63, 6.446, 1.866], [5.893, 3.59, 2.164], [2.167, 5.422, 8.808], [0.869, 5.732, 6.906], [9.578, 10.398, 1.688], [6.21, 6.87, 0.211], [11.037, 4.558, 5.774], [8.18, 3.827, 11.29], [6.297, 0.713, 4.264], [1.277, 10.067, 6.941], [6.115, 7.621, 9.97], [6.556, 6.754, 6.077], [2.856, 5.035, 0.381], [3.063, 8.897, 11.866], [8.171, 9.372, 0.2], [8.371, 1.006, 9.239], [6.511, 6.683, 3.83], [10.206, 8.23, 6.268], [11.308, 2.458, 4.789], [0.625, 4.09, 0.175], [10.565, 5.951, 3.875], [8.364, 7.171, 1.006], [11.386, 5.555, 1.631], [0.75, 9.028, 8.941], [6.599, 0.56, 0.656], [1.949, 10.002, 3.282], [7.592, 10.835, 8.913], [5.513, 4.751, 8.17], [4.279, 6.732, 8.818], [8.349, 1.438, 3.607], [10.309, 0.597, 10.504], [4.501, 7.585, 6.699], [4.971, 8.608, 1.155], [11.321, 9.332, 0.539], [4.958, 3.831, 6.051], [8.802, 0.598, 1.527], [6.051, 1.791, 6.3], [2.611, 6.698, 5.663], [6.091, 10.338, 0.106], [5.253, 1.388, 2.349], [9.33, 4.014, 7.347], [0.72, 5.941, 10.619], [9.8, 2.347, 0.442], [8.248, 7.326, 9.053], [5.228, 3.471, 10.089], [2.272, 7.647, 10.079], [11.362, 2.665, 10.642], [8.023, 8.239, 6.907], [6.86, 10.477, 4.749], [9.848, 4.148, 9.64], [8.672, 7.291, 3.314], [11.175, 10.253, 10.355], [8.045, 10.527, 6.721], [8.019, 3.647, 3.126], [1.678, 8.692, 5.152], [10.506, 7.171, 0.135], [3.259, 6.266, 3.522], [4.856, 9.42, 5.276], [11.584, 7.933, 4.426], [8.905, 9.638, 3.796]]}}, "structure_relaxed_by_dft": {"cubic_cell_side_angstrom": 11.948, "positions_angstrom": {"C": [[11.441, 0.249, 7.517], [5.042, 0.792, 7.397], [3.274, 1.129, 11.785], [1.888, 0.029, 10.096], [11.794, 11.192, 6.405], [1.766, 2.391, 7.627], [0.543, 0.681, 1.632], [3.244, 0.619, 10.373], [2.12, 3.359, 3.477], [2.938, 0.777, 4.939]], "H": [[11.756, 0.48, 2.411], [4.031, 11.821, 10.246], [2.65, 2.991, 7.836], [4.152, 1.745, 0.043], [5.331, 1.015, 8.426], [3.285, 0.276, 0.52], [1.982, 1.345, 7.83], [1.56, 11.347, 10.928], [5.168, 11.665, 7.237], [1.716, 2.416, 3.13], [1.893, 11.369, 9.194], [3.876, 0.294, 4.69], [3.819, 6.028, 0.207], [2.48, 0.256, 5.776], [3.902, 10.508, 5.575], [11.333, 2.848, 3.264], [3.119, 10.164, 11.201], [3.985, 1.025, 7.283], [0.937, 2.722, 8.256], [0.363, 11.736, 5.598], [1.599, 4.162, 2.964], [4.308, 10.137, 9.112], [11.328, 1.274, 7.152], [3.464, 1.4, 9.643], [3.128, 1.809, 5.216], [1.962, 2.866, 10.19], [0.801, 10.938, 3.539], [3.165, 10.808, 3.006], [3.585, 3.993, 1.367], [3.556, 3.602, 6.042], [7.909, 4.318, 4.487], [1.502, 2.503, 6.58], [2.391, 1.726, 0.086], [2.386, 10.956, 7.299], [10.504, 11.921, 8.007], [2.284, 0.744, 4.076], [1.549, 0.485, 2.0], [0.48, 1.729, 1.339], [1.982, 3.47, 4.55], [3.183, 3.383, 3.25], [1.145, 0.825, 9.991], [0.247, 0.28, 8.298], [11.223, 8.912, 3.289], [0.663, 1.684, 4.951], [0.346, 0.049, 0.764], [3.815, 1.103, 2.271]], "Si": [[9.628, 1.139, 5.246], [8.944, 9.407, 9.996], [6.098, 4.614, 11.915], [5.134, 4.911, 3.777], [2.958, 3.94, 10.324], [1.362, 8.752, 1.456], [9.234, 4.728, 1.599], [7.762, 5.502, 7.535], [10.336, 6.313, 9.781], [10.104, 10.842, 5.58], [8.306, 1.969, 6.988], [11.44, 7.222, 7.945], [4.708, 8.164, 3.367], [5.618, 9.88, 9.769], [6.791, 1.9, 10.641], [1.566, 6.452, 1.902], [5.882, 3.578, 2.083], [2.435, 5.723, 8.98], [1.048, 5.729, 7.053], [9.566, 10.379, 1.679], [6.208, 6.899, 0.22], [11.251, 4.469, 5.915], [8.153, 3.735, 11.291], [6.372, 0.696, 4.156], [1.225, 10.068, 7.006], [6.072, 7.62, 9.963], [6.671, 6.795, 5.941], [2.813, 4.905, 0.485], [3.011, 8.823, 11.806], [8.132, 9.336, 0.197], [8.322, 1.013, 9.169], [6.546, 6.756, 3.699], [10.096, 7.672, 6.177], [11.4, 2.483, 4.707], [0.556, 3.886, 0.2], [10.458, 6.124, 4.409], [8.408, 7.01, 1.006], [11.397, 5.584, 1.49], [0.542, 9.008, 8.943], [6.614, 0.539, 0.581], [1.943, 10.017, 3.303], [7.523, 10.843, 8.884], [5.725, 4.623, 8.046], [4.571, 6.517, 8.641], [8.41, 1.369, 3.383], [10.051, 0.484, 10.691], [4.618, 7.556, 6.612], [4.918, 8.612, 1.126], [11.299, 9.37, 0.48], [5.021, 3.833, 5.922], [8.902, 0.585, 1.191], [6.082, 1.782, 6.173], [2.653, 6.722, 5.663], [6.054, 10.329, 0.062], [5.265, 1.369, 2.286], [9.427, 3.979, 7.338], [0.385, 5.908, 11.019], [9.84, 2.661, 0.656], [8.165, 7.392, 8.96], [5.209, 3.482, 10.025], [1.818, 7.577, 10.275], [11.185, 2.568, 10.688], [8.028, 8.355, 6.85], [6.879, 10.482, 4.723], [9.766, 4.097, 9.641], [8.744, 7.32, 3.285], [11.047, 10.299, 10.291], [8.088, 10.612, 6.688], [7.973, 3.597, 3.175], [1.731, 8.744, 5.214], [10.465, 7.257, 0.011], [3.267, 6.304, 3.513], [4.882, 9.447, 5.294], [11.608, 8.108, 4.491], [8.934, 9.667, 3.809]]}}, "notes_on_the_results": {"known_limit": "A later test found that the cells of amorphous Si₅₇H₃₅C₈ at 2.213 g/cm³ (a packing of 102) have partly unmixed. On average, Si is 91% of the atoms in a cell's richer half and 34% in the other, where a random mix would give about 64% and 50%. The means over the cells may therefore depend on their size, and needn't be a uniform film's. "}, "run_times": ["melt and quenches on learned NEPs in LAMMPS, and an anneal on PET-MAD-S 1.6, 6 runs (131 to 132 atoms): 5,838 to 6,017 s each on 4 vCPUs (AMD EPYC).", "r²SCAN+rVV10 relaxation in VASP, 6 runs (131 to 132 atoms): 565 to 2,003 s each on 16 vCPUs (AMD EPYC).", "r²SCAN response to a field in VASP, with no result: 111 s on 16 vCPUs (AMD EPYC).", "r²SCAN+rVV10 elastic constants in VASP, 6 runs (131 to 132 atoms): 664 to 1,600 s each on 16 vCPUs (AMD EPYC, Intel Xeon).", "HSE06 levels in VASP, 4 runs (131 to 132 atoms): 90 to 124 s each on 16 vCPUs (AMD EPYC, Intel Xeon).", "r²SCAN optical spectrum in VASP, 4 runs (131 to 132 atoms): 415 to 835 s each on 16 vCPUs (AMD EPYC, Intel Xeon).", "r²SCAN response to a field in VASP, 3 runs (131 to 132 atoms): 1,299 to 3,548 s each on 16 vCPUs (AMD EPYC).", "r²SCAN+rVV10 force constants in VASP, 3 runs (131 to 132 atoms): 480 to 1,042 s each on 16 vCPUs (AMD EPYC, Intel Xeon)."]}